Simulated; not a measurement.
{"title": "HCl turning OH into H₂O, on bare anatase TiO₂(001) (after 1 HCl)", "sort": "an anion's removal by an acid", "process": "chemical etching, by neutral molecules or atoms in a vacuum, with no ions, light or solvent", "equation": "*Ti + *OH + HCl(g) → *Ti–Cl + H₂O(g)", "notation": "A star marks an atom that is bound to the rest of the solid, a dot a dangling bond, and (g) one molecule or atom in the gas. A cation is written with every halogen that touches it, shared ones included, and without its other anions, so that isn't its valence.", "surface": "bare anatase TiO₂(001). The surface had already been through *Ti + *O + HCl(g) → *Ti–Cl + *O–H. Each earlier step gave the lowest such product that a search found, whatever its barrier.", "molecules": ["HCl, hydrogen chloride"], "series": [{"series": "A molecule parts over two of the surface's atoms (the etchant: HCl; the proton's relay: none; the earlier steps: 1 × HCl on one anion; the atoms to which its halves are drawn: a cation and OH)", "what_changes": "the surface and its site", "here": "bare anatase TiO₂(001); Ti and OH"}, {"series": "A molecule parts over two of the surface's atoms (the etchant: HX; the proton's relay: none; the surface: bare anatase TiO₂(001); the earlier steps: 1 × HX on one O; the atoms to which its halves are drawn: Ti and OH)", "what_changes": "the halogen X", "here": "Cl"}], "method": {"slab": "The slab was cut from the bulk crystal, with 4 trilayers, of which the lowest 2 are held. Its back is bare and relaxed. For this record DFT relaxed all but the 54 held atoms of the slab's 110 (Ti₃₆HO₇₂Cl), in a periodic cell of 11.33 by 11.33 Å at 90° (1.28 nm²) that is 25 Å high.", "dft": "Plane-wave PAW DFT, with a cutoff of 540 eV (around which the plane waves fade out), a 2×2 mesh of k-points shifted from Γ by 0.5 and 0.5 of a step, Gaussian smearing of 0.01 eV and a dipole correction. Each gas is one molecule in a box, at the same cutoff. Structures were converged on r²SCAN+rVV10's own forces, to 0.03 eV/Å unless a doubt says otherwise, by our optimiser, in which a learned potential only chooses the next point. Each energy is then a single point with a search for lower electronic states, magnetic ones included. The values in HSE06-D3(BJ), rev-vdW-DF2, RPBE and ωB97M-V are such single points on r²SCAN+rVV10's structures, and not those methods' own minima or saddles. RPBE has no dispersion term, so can put a state that dispersion binds, as it does a large adsorbed molecule, far too high.", "search": "Paths were searched with the potential PET-MAD (PET-MAD-S 1.6, learned from r²SCAN without spin), with D3(BJ) added. From 2 choices of reacting atoms it relaxed 142 poses with the bonds half made, tried to climb from 23 of them to saddles, and drove the bonds from 10 other starts, and found 15 paths, repeats included. The choices were of these sorts: over two bonded atoms; over two atoms that aren't bonded. 3 of the lowest paths were then tried in DFT. The record gives one that runs downhill from the gas if there is one, and otherwise the lowest, preferring those without side reactions. Each saddle has a negative curvature in DFT, and was followed down on both sides. A lower path, or another reaction altogether, may exist. Any barrier between the gas and the path's start wasn't searched for in DFT. Beside those counts, a second search from 31 new starts, with another learned potential, offered DFT one further path. The lowest product was also sought by a second search, from new starts. DFT also relaxed an adsorbed form that was built from a like step's. That gave the adsorbed complex.", "zero_point_terms": "They are harmonic, from the vibrations of 16 atoms at and around the reacting bonds, with all the others held.", "warnings": "The optimiser's points go through the program's interface for dynamics, which can warn of a trajectory's energy whenever the search jumps to an unrelated structure. A real change of electronic state at a given structure shows against its single point, and is then listed as a doubt."}, "known_errors": ["This sort of step hasn't been checked against measurements. Where 17 saddles from the same search were set against experiments, mostly for small molecules on silicon and metals, r²SCAN+rVV10's energy from the gas was off by 0.38 eV on average (70% of their mean size), and too low in 16.", "In a random 44 steps with a whole barrier, a harder search from another seed moved that by a mean 0.04 eV (3%), and lowered no highest saddle by over 0.05 eV, but in two it found only a barrier 0.3 or 0.5 eV (5 or 48%) higher. Of eight with a partial or stray path, it lowered one by 1.05 eV (75% of those barriers' mean). Of 11 with no barrier, it gave a saddle in one. ", "Energies are electronic ones, extrapolated to no smearing, with no zero-point, thermal or entropy terms and no spin–orbit coupling. They hold for this slab and coverage, and the slab's size wasn't varied for this case.", "A surface that earlier steps prepared may not be in its lowest form. "], "doubts": ["This slab is the plain cut, which leaves out any reconstruction of the real clean face. An adsorbate can open its strained Ti–O–Ti bridges.", "Some of these results are doubtful; see the notes after them."], "reacting_bonds": {"mechanism_searched": "The molecule's Cl goes to Ti. Its H goes to OH, which leaves as H₂O.", "site_and_mechanism": "over two atoms that aren't bonded", "bonds_to_form": ["Ti93–Cl111", "O100–H112"], "bonds_to_break": ["Cl111–H112"], "bonds_free_to_break_or_stay": ["O100–Ti91"]}, "outcome": "One saddle was found on the path. The step's largest rise is from the path's end to the products apart. No H₂O forms on this path, since its O passes an old proton on as it takes the new one, so the path only splits the acid. Once what leaves is taken away, Cl111 moves by 1.9 Å and bonds to Ti91. No path with both motions was calculated, and one may rise higher.", "values": [{"quantity": "barrier, for a later part of the step, on a path that forms no H₂O", "definition": "The energy of the saddle less that of the adsorbed complex. The path itself starts 0.15 eV above the latter, and no barrier between those two was calculated.", "eV": {"r²SCAN+rVV10": 0.28, "HSE06-D3(BJ)": 0.24, "rev-vdW-DF2": 0.28, "RPBE": 0.24, "ωB97M-V": 0.26}, "agreement": "The slab's 4 methods with dispersion span 0.04 eV, or 14% of r²SCAN+rVV10's value.", "zero_point_term_to_add_eV": {"r²SCAN+rVV10": 0.02}}, {"quantity": "saddle's energy from the gas, for a later part of the step, on a path that forms no H₂O", "definition": "The energy of the saddle less that of the reactants apart. It's negative where the saddle lies below the gas's level.", "eV": {"r²SCAN+rVV10": -0.25, "HSE06-D3(BJ)": -0.3, "rev-vdW-DF2": -0.16, "RPBE": 0.25, "ωB97M-V": -0.21}, "agreement": "The slab's 4 methods with dispersion agree on the sign, and span 0.14 eV, or 56% of r²SCAN+rVV10's value. RPBE, without dispersion, has the opposite sign to r²SCAN+rVV10.", "zero_point_term_to_add_eV": {"r²SCAN+rVV10": 0.06}}, {"quantity": "reverse barrier, for a part of the step, with further reactions", "definition": "The energy of the saddle less that of the path's end. It isn't that of the equation as written, since other bonds have changed too (in the path's end, O106–H110 formed, and O100–H110 parted).", "eV": {"r²SCAN+rVV10": 1.89, "HSE06-D3(BJ)": 2.01, "rev-vdW-DF2": 1.75, "RPBE": 1.8, "ωB97M-V": 1.85}, "agreement": "The slab's 4 methods with dispersion span 0.26 eV, or 14% of r²SCAN+rVV10's value.", "zero_point_term_to_add_eV": {"r²SCAN+rVV10": -0.05}}, {"quantity": "largest rise, with further reactions", "definition": "Each method's own largest rise from one state to a later one, between the reactants and the products, among the states that it calculated. In r²SCAN+rVV10 it's from the path's end to the products apart. It isn't that of the equation as written, since other bonds have changed too (in the path's end, O106–H110 formed, and O100–H110 parted).", "eV": null, "withheld_because": ["Once relaxed, the leaving gas isn't the molecule that is named: it is in several pieces.", "Once relaxed, the leaving gas doesn't have the bonds of the molecule that is named."]}, {"quantity": "adsorption energy", "definition": "The energy of the adsorbed complex less that of the reactants apart. It's negative where the gas binds, before it reacts. Only places near the reacting sites were searched.", "eV": {"r²SCAN+rVV10": -0.53, "HSE06-D3(BJ)": -0.54, "rev-vdW-DF2": -0.43, "RPBE": 0.01, "ωB97M-V": -0.47}, "agreement": "The slab's 4 methods with dispersion agree on the sign, and span 0.11 eV, or 21% of r²SCAN+rVV10's value.", "zero_point_term_to_add_eV": {"r²SCAN+rVV10": 0.04}}, {"quantity": "reaction energy", "definition": "The energy of the products apart less that of the reactants apart. It's negative where the step releases energy. The surface after was relaxed from this path's end, and may not be in its lowest form.", "eV": null, "withheld_because": ["Once relaxed, the leaving gas isn't the molecule that is named: it is in several pieces.", "Once relaxed, the leaving gas doesn't have the bonds of the molecule that is named."]}, {"quantity": "reaction energy before anything leaves, with further reactions", "definition": "The energy of the path's end less that of the reactants apart. It isn't that of the equation as written, since other bonds have changed too (in the path's end, O106–H110 formed, and O100–H110 parted).", "eV": {"r²SCAN+rVV10": -2.14, "HSE06-D3(BJ)": -2.31, "rev-vdW-DF2": -1.91, "RPBE": -1.55, "ωB97M-V": -2.06}, "agreement": "The slab's 4 methods with dispersion agree on the sign, and span 0.40 eV, or 19% of r²SCAN+rVV10's value. RPBE, without dispersion, has the same sign as r²SCAN+rVV10.", "zero_point_term_to_add_eV": {"r²SCAN+rVV10": 0.11}}, {"quantity": "desorption energy of what leaves, with further reactions", "definition": "The energy of the products apart less that of the path's end. It includes the surface's relaxation afterwards, and no barrier to it was searched for. It isn't that of the equation as written, since other bonds have changed too (in the path's end, O106–H110 formed, and O100–H110 parted).", "eV": null, "withheld_because": ["Once relaxed, the leaving gas isn't the molecule that is named: it is in several pieces.", "Once relaxed, the leaving gas doesn't have the bonds of the molecule that is named."]}], "notes": ["A separate search over sites and conformers found no product of this equation alone that lies more than 0.05 eV below this path's."], "states": {"about": "All of these are r²SCAN+rVV10's, unless a key names another method. An atom's number is its place in the cell, and a bonded neighbour is any atom within about 1.3 times the sum of the covalent radii, which at a saddle can be a mere contact. Energies count from the surface before the step, with any arriving gas far away. An imaginary wavenumber is from DFT's curvature along a direction that the optimiser's model gave, so its size is a lower limit. Stiff vibrations are the harmonic ones above 1300 cm⁻¹, of the atoms around the reacting bonds alone. Atoms' moments are Hirshfeld's. A slab's gap and edges are those of the whole thin slab at its k-points, surface states and underside included, so they aren't the material's own. Those points omit Γ, so they can overstate even the slab's gap, and serve only to compare states. Where a molecule has no bound empty level, its LUMO is a state of its box. The dipole is the whole cell's, and is positive where its positive end is on top.", "in_order": [{"state": "the surface before the step", "is": "a minimum", "lengths_Å": {"O100–Ti91": 1.75}, "stiff_vibrations_per_cm": [3395], "bonded_neighbours_Å": {"Ti91": "O100 1.75, O101 1.80, O82 1.95, O88 1.95, O73 2.07", "Ti93": "O102 1.74, O90 1.92, O84 1.92, O75 2.04, Cl109 2.29", "O100": "H110 0.98, Ti91 1.75"}, "bader_charges_e": {"Ti91": 2.31, "Ti93": 2.26, "O100": -1.14}, "gap_eV": {"r²SCAN+rVV10": 2.63, "HSE06-D3(BJ)": 3.78}, "band_edges_from_the_vacuum_eV": {"r²SCAN+rVV10": {"highest_filled": -7.4, "lowest_empty": -4.77}, "HSE06-D3(BJ)": {"highest_filled": -8.12, "lowest_empty": -4.34}}, "dipole_e_Å": -0.39}, {"state": "the arriving gas", "is": "a molecule of HCl", "lengths_Å": {"Cl111–H112": 1.28}, "stiff_vibrations_per_cm": [2974], "bonded_neighbours_Å": {"Cl111": "H112 1.28", "H112": "Cl111 1.28"}, "bader_charges_e": {"Cl111": -0.29, "H112": 0.29}, "homo_lumo_gap_eV": {"r²SCAN+rVV10": 7.77, "HSE06-D3(BJ)": 8.29}}, {"state": "the adsorbed complex", "is": "a minimum off the path, the lowest that was found with the gas whole, which may lie at another site", "energy_eV": -0.53, "lengths_Å": {"Cl111–H112": 1.33, "Cl111–Ti96": 2.71, "H112–Cl109": 2.02}, "stiff_vibrations_per_cm": [2264, 3484], "bonded_neighbours_Å": {"Ti96": "O105 1.74, O87 1.95, O78 1.96, O84 1.98, O103 2.27, Cl111 2.71", "Cl109": "Ti93 2.37", "Cl111": "H112 1.33, Ti96 2.71", "H112": "Cl111 1.33"}, "bader_charges_e": {"Ti96": 2.3, "Cl109": -0.62, "Cl111": -0.39, "H112": 0.38, "sum over the atoms from the gas": -0.01}, "gap_eV": {"r²SCAN+rVV10": 2.63, "HSE06-D3(BJ)": 3.78}, "dipole_e_Å": -0.32, "other_bonds_since_the_reactants": "Ti96–Cl111 formed"}, {"state": "the path's start", "is": "a minimum", "energy_eV": -0.38, "lengths_Å": {"Ti93–Cl111": 2.47, "O100–H112": 3.21, "Cl111–H112": 1.49, "O100–Ti91": 1.78}, "other_bonds_since_the_reactants": "Ti99–Cl109 and Cl109–H112 formed, and Ti93–Cl109 and Ti99–O106 parted"}, {"state": "the saddle", "is": "a saddle", "energy_eV": -0.25, "lengths_Å": {"Ti93–Cl111": 2.62, "O100–H112": 2.35, "Cl111–H112": 1.3, "O100–Ti91": 1.8}, "angles_deg": {"H112–Cl111–Ti93": 96, "Cl111–H112–O100": 109, "Ti91–O100–H112": 171}, "imaginary_wavenumber_per_cm": 365, "stiff_vibrations_per_cm": [2767, 2971], "bonded_neighbours_Å": {"Ti91": "O100 1.80, O101 1.85, O88 1.91, O82 1.96, O73 2.00", "Ti93": "O102 1.73, O75 1.90, O84 1.90, O90 1.92, Cl111 2.62", "O100": "H110 1.01, Ti91 1.80", "Cl111": "H112 1.30, Ti93 2.62", "H112": "Cl111 1.30"}, "bader_charges_e": {"Ti91": 2.31, "Ti93": 2.27, "O100": -1.17, "Cl111": -0.32, "H112": 0.38}, "gap_eV": {"r²SCAN+rVV10": 2.48, "HSE06-D3(BJ)": 3.55}, "dipole_e_Å": -0.41, "other_bonds_since_the_reactants": "Ti99–Cl109 formed, and Ti93–Cl109 and Ti99–O106 parted"}, {"state": "the path's end", "is": "a minimum", "energy_eV": -2.14, "lengths_Å": {"Ti93–Cl111": 2.28, "O100–H112": 0.98, "Cl111–H112": 1.98, "O100–Ti91": 1.75}, "stiff_vibrations_per_cm": [3382, 3398], "bonded_neighbours_Å": {"Ti91": "O100 1.75, O101 1.81, O88 1.96, O82 1.96, O73 2.05", "Ti93": "O102 1.73, O84 1.94, O90 1.96, O75 2.02, Cl111 2.28", "O100": "H112 0.98, Ti91 1.75", "Cl111": "Ti93 2.28", "H112": "O100 0.98"}, "bader_charges_e": {"Ti91": 2.31, "Ti93": 2.26, "O100": -1.13, "Cl111": -0.59, "H112": 0.63}, "gap_eV": {"r²SCAN+rVV10": 2.62, "HSE06-D3(BJ)": 3.77}, "dipole_e_Å": -0.67, "other_bonds_since_the_reactants": "Ti99–Cl109 and O106–H110 formed, and Ti93–Cl109, Ti99–O106 and O100–H110 parted"}, {"state": "the surface after the step", "is": "a minimum", "lengths_Å": {"Ti93–Cl111": 2.55}, "bonded_neighbours_Å": {"Ti91": "O101 1.80, O73 1.88, O88 1.88, O82 1.93, Cl111 2.48", "Ti93": "O102 1.77, O75 1.87, O84 1.92, O90 1.93, Cl111 2.55", "Cl111": "Ti91 2.48, Ti93 2.55"}, "bader_charges_e": {"Ti91": 2.28, "Ti93": 2.27, "Cl111": -0.66}, "gap_eV": {"r²SCAN+rVV10": 2.15, "HSE06-D3(BJ)": 3.24}, "band_edges_from_the_vacuum_eV": {"r²SCAN+rVV10": {"highest_filled": -7.3, "lowest_empty": -5.15}, "HSE06-D3(BJ)": {"highest_filled": -7.97, "lowest_empty": -4.73}}, "dipole_e_Å": -0.65, "other_bonds_since_the_reactants": "Ti91–Cl111 and Ti99–Cl109 formed, and Ti93–Cl109 and Ti99–O106 parted"}, {"state": "the leaving gas", "is": "a molecule of H₂O", "lengths_Å": {"O100–H112": 0.97}, "stiff_vibrations_per_cm": [3716], "bonded_neighbours_Å": {"O100": "H112 0.97", "H112": "O100 0.97"}, "bader_charges_e": {"O100": -0.56, "H112": 0.56}, "moments_muB": {"molecule": 2.0, "H110": 1.0, "O100": 0.96}, "homo_lumo_gap_eV": {"r²SCAN+rVV10": 2.34, "HSE06-D3(BJ)": 3.95}}]}, "structures": {"about": "Positions in Å of the reacting groups and the atoms that hold them, with the vacuum along +z. The minima and saddles are r²SCAN+rVV10's. The slab is periodic in its plane, so two bonded atoms may be printed a cell apart.", "the path's start": "O73 11.32 1.83 11.67; O75 11.30 -2.08 11.72; O82 13.18 2.03 13.25; O84 13.12 -1.79 13.33; O88 9.46 2.52 13.07; O90 9.44 -1.83 13.32; Ti91 11.28 2.34 13.60; Ti93 11.30 -2.23 13.68; O100 10.84 1.04 14.74; O101 11.40 4.04 14.32; O102 11.31 -3.90 14.12; O106 7.97 1.11 14.75; Cl109 7.83 -1.55 16.00; H110 9.88 0.94 14.93; Cl111 10.96 -1.62 16.05; H112 9.47 -1.58 16.01", "the saddle": "O73 11.31 1.82 11.69; O75 11.30 -2.13 11.70; O82 13.17 2.01 13.27; O84 13.12 -1.77 13.31; O88 9.46 2.56 13.06; O90 9.45 -1.81 13.34; Ti91 11.28 2.33 13.62; Ti93 11.30 -2.26 13.60; O100 10.74 1.05 14.77; O101 11.41 4.04 14.32; O102 11.32 -3.90 14.14; O106 8.05 1.24 14.82; Cl109 7.56 -1.42 15.89; H110 9.74 1.07 14.89; Cl111 11.20 -1.62 16.13; H112 10.17 -0.84 16.03", "the path's end": "O73 11.31 1.86 11.72; O75 11.29 -2.04 11.72; O82 13.20 2.04 13.25; O84 13.14 -1.86 13.28; O88 9.43 2.14 13.24; O90 9.43 -1.87 13.32; Ti91 11.32 2.32 13.73; Ti93 11.30 -2.27 13.73; O100 11.29 1.41 15.21; O101 11.35 4.04 14.28; O102 11.28 -3.95 14.18; O106 7.57 1.41 15.22; Cl109 7.51 -1.47 15.86; H110 7.58 0.48 15.54; Cl111 11.35 -1.47 15.86; H112 11.29 0.48 15.54"}, "notes_on_the_results": {"doubts": ["By the path's end, O106–H110 formed, and O100–H110 parted too. The equation doesn't show that, and the energies include it.", "Another proposed path, which might be lower, came to nothing in DFT. A fragment took another site first.", "The total spin changes between the path's end and the products apart. The crossing between the spin states wasn't calculated, and may lie higher or slow the step.", "By the path's start O106 and Cl109 have already moved by over 1 Å, with Ti99–Cl109 formed, and Ti93–Cl109 and Ti99–O106 parted. No saddle was located for that, and one may lie higher.", "In the adsorbed complex, from which the barrier counts, the gas is bonded to Ti96 and not to the reacting site. It binds there by 0.53 eV in r²SCAN+rVV10, so much of that value may be its release, and not the reaction's own barrier."]}, "run_times": ["search for the lowest product with the learned potential PET-MAD and D3(BJ), 2 runs (110 to 112 atoms): 248 to 296 s each on 16 vCPUs (Intel Xeon).", "r²SCAN+rVV10 relaxation, with the learned potential PET-MAD choosing the steps, 13 runs (108 to 112 atoms): 77 to 402 s each on 16 vCPUs (AMD EPYC, AMD EPYC 9755, Intel Xeon).", "r²SCAN+rVV10 single point, with a search for lower electronic states, 16 runs (108 to 112 atoms): 274 to 651 s each on 16 vCPUs (AMD EPYC, AMD EPYC 9755, Intel Xeon, Intel Xeon 6975P-C).", "r²SCAN+rVV10 relaxation of a molecule in the DFT code, with the learned potential PET-MAD choosing the steps, 3 runs (2 to 3 atoms): 11 to 231 s each on 8 vCPUs (AMD EPYC, Intel Xeon).", "r²SCAN+rVV10 single point of a molecule in the DFT code, with a search for lower electronic states, 3 runs (2 to 3 atoms): 15 to 354 s each on 8 vCPUs (AMD EPYC).", "relaxations with the learned potential PET-MAD and D3(BJ), 2 runs (109 to 110 atoms): 223 to 246 s each on 8 vCPUs (AMD EPYC, Intel Xeon).", "search for the step's paths with the learned potential PET-MAD and D3(BJ) (112 atoms): 6,029 s on 16 vCPUs (AMD EPYC).", "starts for a second search with the learned potential PET-MAD and D3(BJ) (112 atoms): 261 s on 8 vCPUs (Intel Xeon).", "searches for saddles and their ends with a learned potential, and not DFT (112 atoms): 52 s on one shared H100.", "single points on a second search's paths with the learned potential PET-MAD and D3(BJ) (112 atoms): 145 s on 4 vCPUs (AMD EPYC).", "r²SCAN+rVV10 search for saddles and their ends in the DFT code, with the learned potential PET-MAD choosing the steps (112 atoms): 2,801 s on 16 vCPUs (Intel Xeon).", "first guesses at the step's saddles with the learned potential PET-MAD and D3(BJ) (112 atoms): 457 s on 16 vCPUs (AMD EPYC).", "relaxations with a learned potential, and not DFT (109 atoms): 50 s on one shared H100.", "checks of the proposed structures with the learned potential PET-MAD and D3(BJ) (112 atoms): 104 s on 8 vCPUs (AMD EPYC).", "rev-vdW-DF2 single point of a molecule in the DFT code, with a search for lower electronic states, 2 runs (2 to 3 atoms): 12 to 63 s each on 8 vCPUs (AMD EPYC).", "RPBE single point of a molecule in the DFT code, with a search for lower electronic states, 2 runs (2 to 3 atoms): 6 to 37 s each on 8 vCPUs (AMD EPYC).", "HSE06-D3(BJ) single point of a molecule in the DFT code, with a search for lower electronic states, 2 runs (2 to 3 atoms): 14 to 34 s each on 8 vCPUs (AMD EPYC).", "ωB97M-V single point of a molecule in the DFT code, with a search for lower electronic states, 2 runs (2 to 3 atoms): 33 to 85 s each on 8 vCPUs (AMD EPYC).", "rev-vdW-DF2 single point, with a search for lower electronic states (110 atoms): 149 s on 16 vCPUs (Intel Xeon).", "RPBE single point, with a search for lower electronic states (110 atoms): 193 s on 16 vCPUs (Intel Xeon).", "HSE06-D3(BJ) single point, with a search for lower electronic states (110 atoms): 31 s on one H100.", "ωB97M-V single point, with a search for lower electronic states (110 atoms): 77 s on one H100.", "rev-vdW-DF2 single points on 4 structures in the DFT code, with a search for lower electronic states (112 atoms): 982 s on 16 vCPUs (AMD EPYC 9755).", "RPBE single points on 4 structures in the DFT code, with a search for lower electronic states (112 atoms): 971 s on 16 vCPUs (AMD EPYC 9755).", "HSE06-D3(BJ) single points on 4 structures in the DFT code, with a search for lower electronic states (112 atoms): 127 s on one H100.", "ωB97M-V single points on 4 structures in the DFT code, with a search for lower electronic states (112 atoms): 327 s on one H100.", "r²SCAN+rVV10 force constants by finite differences in the DFT code, 5 runs (109 to 112 atoms): 2,638 to 3,312 s each on 16 vCPUs (AMD EPYC 9755).", "r²SCAN+rVV10 force constants by finite differences in the DFT code, 2 runs (2 to 3 atoms): 27 to 350 s each on 8 vCPUs (AMD EPYC)."]}